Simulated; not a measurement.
{"formula": "MgHgZn2Se4", "space_group": "I-42m", "property": "point defect", "of": {"defect": "N on Se's site"}, "method": {"name": "HSE06 supercell at one k-point, with the atoms held where r²SCAN+rVV10 left them after a search in PBEsol, and corrected for its size", "program": "VASP 6.6.1, with our DFT code for the band gap and the permittivities, and pydefect 0.10.1 for the correction", "known_error": "Only two deep acceptors' levels were checked, which were 0.06 and 0.13 eV deeper than measured; it binds localised holes less deeply than our study in r²SCAN, by up to 2 eV in the widest gaps."}, "notes": ["Charges from +3 to −1 were calculated, in a supercell of 48 atoms whose images lie 10.9 Å apart. There, at one mean-value k-point, away from Γ, VASP relaxed 15 defect structures with PBEsol, and then, with r²SCAN+rVV10, the best at each charge that the defect held. A relaxation stops, often at its first step in the second functional, once it is predicted to gain under 4 meV more in the first or 8 meV in the second, and that gain is counted. One that runs out of steps may have up to 50 meV left. The size correction (after Kumagai and Oba) uses a static permittivity of 10.7 to 10.8 by axis.", "Only the nearest neighbours are listed, so longer bonds may be left out.", "The remaining notes are on the crystal's structure and ground state.", "The gap in r²SCAN+rVV10 is typically 20 to 30% too narrow, by our tests.", "With spin–orbit coupling a gap in r²SCAN+rVV10 is usually too narrow, so it needn't be nearer the real one than the gap without."], "caution": "Some of these results are doubtful; see the notes after them.", "values": {"host_band_gap_eV": 1.98, "stable_charges": [1, -1], "further_charges_may_be_stable": true, "transition_levels": [{"charges": "+1/-1", "above_valence_band_eV": 0.1, "below_conduction_band_eV": 1.88}]}, "structure": {"cell": {"a": 5.789, "c": 11.845}, "sites": [["Mg", "2a", 0, 0, 0], ["Hg", "2b", 0, 0, 0.5], ["Zn", "4d", 0, 0.5, 0.25], ["Se", "8i", 0.2421, 0.2421, 0.1352]], "relaxed_in": "r²SCAN+rVV10", "starting_structure": "a calculated one from the Alexandria database"}, "ground_state": {"method": "r²SCAN+rVV10", "program": "our DFT code", "energy_above_hull_meV_per_atom": 29, "magnetic_order": "none"}, "notes_on_the_results": {"notes": ["VASP then ran HSE06 on four of the defect's structures and on the perfect cell, with the atoms held. Those are the states that were stable in r²SCAN or might become so, and the hybrid hasn't tested any other charge. The valence-band top is the perfect cell's highest level, moved by r²SCAN's step from its k-point to the true top, and the gap of 2.0 eV is HSE06's by our DFT code. These values leave out spin–orbit coupling, which narrows the ground state's gap by 0.11 eV.", "As the Fermi level rises through the gap, the defect's charge goes from +1 to −1. (+1/−1) lies 0.10 eV above the valence-band top and 1.88 eV below the conduction-band bottom. It takes more than one electron at once, but there the charge 0 lies 0.02 eV higher by a hydrogen-like estimate, so near that a negative U isn't shown.", "Counting from the valence-band top, the study from r²SCAN+rVV10's energies, in the same gap, has (0/−1) at 0.12 eV. That study's energy at a charge of 0 isn't plain r²SCAN's, whose self-interaction tends to spread a carrier. The trapped hole's energy is taken from its orbital, as calculated in the same structure without that carrier.", "At a charge of −1, it has 2 Zn at 1.96 Å, 1 Mg at 2.03 Å and 1 Hg at 2.21 Å, where Se had 2 Zn at 2.46 Å, 1 Mg at 2.55 Å and 1 Hg at 2.65 Å. At a charge of +1, it has 1 Se at 2.00 Å, 2 Zn at 2.03 Å and 1 Mg at 2.11 Å, where Se had 2 Zn at 2.46 Å, 1 Mg at 2.55 Å and 1 Hg at 2.65 Å (of which 1 Hg is now 4.20 Å away), and lies 1.1 Å off the site, and one Se atom has moved 1.0 Å towards the defect's site.", "No starting structure put a second hole into the first one's distortion, so a state with two may lie lower than any here, which would deepen its level or add one.", "A charge of 0 came out stable in r²SCAN, and here its energy is only an estimate, so the level that skips it may be false.", "The level (+1/−1) lies so near the valence-band top that the charge +1 may not be stable."]}, "run_times": {"this_property": ["Our DFT code, r²SCAN single point, 2 runs (8 atoms): 5 s (75 k-points) and 17 s (200 k-points) on 4 vCPUs (AMD EPYC).", "Our DFT code, r²SCAN single point with band energies, 2 runs (8 atoms, 75 k-points): 11 s (bands at 3 k-points) and 13 s (bands at 49 k-points) on 4 vCPUs (AMD EPYC).", "Our DFT code, HSE06 single point (8 atoms, 75 k-points): 39 s on 16 vCPUs (AMD EPYC).", "Our DFT code, r²SCAN single point with band energies (8 atoms, 5×5×5 k-mesh, bands at 4 k-points): 11 s on 4 vCPUs (AMD EPYC).", "Our DFT code, r²SCAN DFPT Γ-point phonons, permittivity and Born charges with their ground state (8 atoms, 147 k-points, further k-points of its own for the field's response): 54 s on 16 vCPUs (AMD EPYC).", "pydefect, finite-size charge corrections, 25 runs: 2 to 5 s each on 4 vCPUs (AMD EPYC), summing to 84 s.", "Its runs, timed or not, include those on the perfect crystal, and the semilocal search for the defect's structures."]}}